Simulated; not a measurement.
{"formula": "Mg2InTaO6", "space_group": "R3", "property": "Raman spectrum", "method": {"name": "harmonic modes at Γ, from force constants, Born charges and Raman tensors by perturbation theory in r²SCAN, with Placzek's formula for a powder's areas at 532 nm and 300 K, off resonance", "program": "The DFT code, with our own scripts for the modes, their symmetries and their areas", "known_error": "In our tests on 40 insulators, half of 110 measured Raman lines were met within 1.4%, and nine in ten within 7%; the line of largest area was the one that is measured strongest in 8 of 10 crystals (whose spectra we took from memory), and no efficiency was set against a measured one."}, "notes": ["Strongest means of largest area. Widths aren't calculated, and a narrow line may stand taller.", "Only a few kinds of bond are examined in naming a mode's motion, so it may also stretch others.", "Stability away from Γ wasn't calculated.", "The values leave out spin–orbit coupling.", "The remaining notes are on the crystal's structure and ground state.", "In a wide-gap oxide of Ti, V, Nb, Ta, Mo or W, the gap in r²SCAN is typically 0 to 15% below the measured edge of absorption, by our tests."], "caution": "Some of these results are doubtful; see the notes after them.", "values": {"lines_allowed_by_symmetry": 18, "strongest_line_cm-1": 280, "strongest_line_percent_of_area": 14, "strongest_line_efficiency_1e-9_per_cm_per_sr": 42, "total_efficiency_1e-9_per_cm_per_sr": 310, "lines": [{"frequency_cm-1": 161, "symmetry": "A", "area_percent_of_strongest": 14, "kinetic_energy_and_motion": "In 57%, Ta 23%"}, {"frequency_cm-1": 186, "symmetry": "E", "area_percent_of_strongest": 60, "kinetic_energy_and_motion": "In 55%, Ta 34%"}, {"frequency_cm-1": 219, "symmetry": "A", "area_percent_of_strongest": 64, "kinetic_energy_and_motion": "O 39%, Mg 34%, Ta 18%"}, {"frequency_cm-1": 248, "symmetry": "E", "area_percent_of_strongest": 33, "kinetic_energy_and_motion": "O 64%, Mg 22%"}, {"frequency_cm-1": 280, "symmetry": "E", "area_percent_of_strongest": 100, "kinetic_energy_and_motion": "O 85%"}, {"frequency_cm-1": 294, "symmetry": "E", "area_percent_of_strongest": 22, "kinetic_energy_and_motion": "O 46%, Mg 39%"}, {"frequency_cm-1": 308, "symmetry": "A", "area_percent_of_strongest": 18, "kinetic_energy_and_motion": "Mg 61%, O 37%; stretches Mg–O"}, {"frequency_cm-1": 349, "symmetry": "A", "area_percent_of_strongest": 38, "kinetic_energy_and_motion": "Mg 66%, O 17%; stretches Mg–O"}, {"frequency_cm-1": 357, "symmetry": "E", "area_percent_of_strongest": 29, "kinetic_energy_and_motion": "Mg 61%, O 33%; stretches Mg–O"}, {"frequency_cm-1": 395, "symmetry": "A", "area_percent_of_strongest": 17, "kinetic_energy_and_motion": "O 95%"}, {"frequency_cm-1": 415, "symmetry": "E", "area_percent_of_strongest": 53, "kinetic_energy_and_motion": "O 63%, Mg 36%; stretches Mg–O"}, {"frequency_cm-1": 432, "symmetry": "A", "area_percent_of_strongest": 73, "kinetic_energy_and_motion": "O 93%; stretches Mg–O"}, {"frequency_cm-1": 466, "symmetry": "E", "area_percent_of_strongest": 28, "kinetic_energy_and_motion": "O 87%; stretches Mg–O and Ta–O"}, {"frequency_cm-1": 533, "symmetry": "A", "area_percent_of_strongest": 34, "kinetic_energy_and_motion": "O 93%; stretches Mg–O"}, {"frequency_cm-1": 566, "symmetry": "E", "area_percent_of_strongest": 19, "kinetic_energy_and_motion": "O 96%; stretches Ta–O"}, {"frequency_cm-1": 573, "symmetry": "A", "area_percent_of_strongest": 49, "kinetic_energy_and_motion": "O 98%; stretches Ta–O"}, {"frequency_cm-1": 617, "symmetry": "E", "area_percent_of_strongest": 31, "kinetic_energy_and_motion": "O 97%; stretches Ta–O and Mg–O"}, {"frequency_cm-1": 772, "symmetry": "A", "area_percent_of_strongest": 58, "kinetic_energy_and_motion": "O 100%; stretches Ta–O"}], "optical_modes_by_where_symmetry_allows_them": {"Raman and infrared": "9A + 9E"}, "mean_electronic_permittivity": 3.96}, "structure": {"cell": {"a": 5.241, "c": 14.131}, "sites": [["Mg", "3a", 0, 0, 0], ["Mg", "3a", 0, 0, 0.5003], ["In", "3a", 0, 0, 0.2135], ["Ta", "3a", 0, 0, 0.7071], ["O", "9b", 0.009, 0.7143, 0.6087], ["O", "9b", 0.0275, 0.3421, 0.7699]], "relaxed_in": "r²SCAN", "starting_structure": "a calculated one, made by putting other elements into a structure from the Materials Project or the Crystallography Open Database and relaxing it with the learned potential PET-OMat"}, "ground_state": {"method": "r²SCAN", "program": "dft", "energy_above_hull_meV_per_atom": 21, "magnetic_order": "none"}, "notes_on_the_results": {"notes": ["The line at 432 cm⁻¹ is 73% as strong as the strongest, so the calculation's error could make them change places.", "For the three strongest lines, the sites with at least 15% of the kinetic energy are: O1 (50%) and O2 (35%) in the E line at 280 cm⁻¹; O1 (50%) and O2 (43%) in the A line at 432 cm⁻¹; Mg1 (33%), O1 (23%), Ta (18%) and O2 (17%) in the A line at 219 cm⁻¹. An element's sites are numbered in the structure's order.", "Polar modes are given at their transverse frequencies, with only the Raman area that is scattered within about 15 cm⁻¹ of those. Their longitudinal and oblique waves scatter at other frequencies, up to 781 cm⁻¹, and are left out of the lines, the total and the shares."]}, "run_times": {"this_property": ["r²SCAN DFPT Γ-point phonons, permittivity and Born charges with their ground state (10 atoms, 98 k-points, further k-points of its own for the field's response): 17 s on 16 vCPUs (Intel Xeon).", "r²SCAN DFPT Raman tensors and χ⁽²⁾ with their ground state (10 atoms, 3×3×3 k-mesh, 5×5×5 k-mesh for the density and further k-points of its own for the field's response): 35 s on 16 vCPUs (AMD EPYC).", "Together these used 14 vCPU-minutes."]}}